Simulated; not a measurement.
{"formula": "AgCu2Se2", "space_group": "P-3m1", "property": "relaxed structure and formation energy", "method": {"name": "r²SCAN+rVV10", "program": "dft", "known_error": "On layered crystals in our tests, it missed measured formation enthalpies by 0.08 eV per atom and volumes by 1.9% on average. Its competing phases and elements may have used any of our builds. Put on one zero, their energies agreed within 0.13 meV per atom in nine of ten, but about one magnetic run in fifty ended in another state."}, "notes": ["DFT took every step of the relaxation. No distortion of lower symmetry was looked for, except any that an order of spins or orbitals brings, so the crystal may be unstable against one.", "The hull is built from a list of measured and predicted phases of these elements, in the same method. Most of those were relaxed by a learned potential and then loosely by DFT, which in a few left the potential's cell as it was.", "In our tests the cohesive energies of 22 transition metals missed by 0.4 eV per atom on average, and a compound carries its elements' errors in proportion.", "The states at the Fermi level are averaged over about 0.1 eV.", "The formation energy is relative to fcc Ag, fcc Cu and trigonal Se.", "Our list of phases has no other structure of this formula, so none was compared."], "caution": "Some of these results are doubtful; see the notes after them.", "structure": {"cell": {"a": 3.941, "c": 7.26}, "sites": [["Ag", "1a", 0, 0, 0], ["Cu", "2d", "1/3", "2/3", 0.2115], ["Se", "2d", "1/3", "2/3", 0.7179]], "relaxed_in": "r²SCAN+rVV10", "before_relaxation": {"source": "a calculated one from the Alexandria database", "space_group": "C2/m", "cell": {"a": 6.9, "b": 3.989, "c": 7.789, "beta": 90.64}, "sites": [["Ag", "2a", 0, 0, 0], ["Cu", "4i", 0.3359, 0, 0.1987], ["Se", "4i", 0.3296, 0, 0.731]]}}, "values": {"formation_energy_eV_per_atom": -0.064, "energy_above_hull_meV_per_atom": 102, "cohesive_energy_eV_per_atom": 3.43, "band_gap_eV": 0.0, "states_at_fermi_level_per_eV_per_atom": 0.49, "unenhanced_sommerfeld_coefficient_mJ_per_K2_per_mol_of_atoms": 1.16, "density_g_per_cm3": 6.68, "volume_Å3_per_atom": 19.53, "magnetic_order": "none", "dimensions_of_bonding": 2, "is_polar": false, "nearest_neighbours_Å": {"Cu–Se": 2.33, "Ag–Cu": 2.74}, "neighbours": {"Ag": "6 Cu at 2.74 Å and 6 Se at 3.06 Å", "Cu": "3 Se at 2.33 Å and 3 Ag at 2.74 Å", "Se": "3 Cu at 2.33 Å and 3 Ag at 3.06 Å"}, "shortest_distances_of_other_pairs_Å": {"Cu–Cu": 3.82, "Ag–Ag": 3.94}, "lowest_mixture_of_other_formulas": [{"formula": "Cu3Se2", "space_group": "P-42_1m", "share_of_atoms": 0.5, "formation_energy_eV_per_atom": -0.182, "structure_is_from": "the Materials Project"}, {"formula": "Ag2Se", "space_group": "P2_12_12_1", "share_of_atoms": 0.3, "formation_energy_eV_per_atom": -0.125, "structure_is_from": "the Materials Project"}, {"formula": "CuSe", "space_group": "P-3m1", "share_of_atoms": 0.2, "formation_energy_eV_per_atom": -0.189, "structure_is_from": "our own calculations"}], "energy_above_that_mixture_meV_per_atom": 102, "lower_form_from_a_second_start": {"space_group": "P-3m1", "cell": {"a": 3.872, "c": 6.909}, "sites": [["Ag", "1a", 0, 0, 0], ["Cu", "2d", "1/3", "2/3", 0.4001], ["Se", "2d", "1/3", "2/3", 0.7518]]}}, "notes_on_the_results": {"notes": ["The crystal's relaxation began in space group C2/m with 5 atoms in the primitive cell, and ended within 0.03 Å of the higher symmetry of space group P-3m1.", "Through its 6 Se, Ag shares edges with 6 Ag and 6 Cu, and corners with 6 Cu. Through its 3 Se, Cu shares edges with 3 Ag, and corners with 3 Ag and 6 Cu (Cu–Se–Cu 115°).", "The strongest bonds, judged by their lengths, form layers, and the shortest contact between those is Cu–Se at 3.68 Å.", "Started from a learned potential's guess instead, DFT relaxes the crystal into another form, with space group P-3m1 and 17.94 Å³ per atom, which is 70 meV per atom lower, and which the energy above the hull doesn't count.", "Neighbours in that form: Ag has 6 Se at 2.82 Å [AgSe₆ octahedron, angles 87 to 93°]. Cu has 4 Se (1 at 2.43 and 3 at 2.47 Å) and 3 Cu at 2.63 Å [CuSe₄ tetrahedron, angles 103 to 115°]. Se has 4 Cu (1 at 2.43 and 3 at 2.47 Å) and 3 Ag at 2.82 Å. The shortest Ag–Cu distance is 3.56 Å and Ag–Ag 3.87 Å.", "The other values and the later notes are of the crystal, and not of that form.", "No lower state came from starting with parallel or opposed spins."]}, "run_times": {"relaxation_and_ground_state": ["The learned potential PET-MAD, first guess at the structure, which DFT may not use (5 atoms): 12 s on 4 vCPUs (AMD EPYC).", "r²SCAN+rVV10 single point, 12 runs (5 atoms): from 8 s (100 k-points, spin-polarised) to 21 s (324 k-points, spin-polarised, light settings) on 4 vCPUs (AMD EPYC), summing to 2.8 min.", "r²SCAN+rVV10 single point, 4 runs (10 atoms, spin-polarised, light settings): from 10 s (192 k-points) to 16 s (180 k-points) on 16 vCPUs (AMD EPYC), summing to 46 s.", "r²SCAN+rVV10 relaxation, 5 runs (5 atoms): from 11 s (432 k-points, 7 steps) to 23 s (1,014 k-points, 7 steps) on 16 vCPUs (AMD EPYC), summing to 76 s.", "r²SCAN+rVV10 relaxation, 2 runs (5 atoms): 11 s (147 k-points, 5 steps) and 14 s (128 k-points, 6 steps) on 4 vCPUs (AMD EPYC).", "r²SCAN+rVV10 single point with band energies (5 atoms, 432 k-points, bands at 600 k-points): 12 s on 16 vCPUs (AMD EPYC).", "Together these used 50 vCPU-minutes."]}}